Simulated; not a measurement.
{"formula": "LaScSi", "space_group": "P4/nmm", "property": "magnetic moments under pressure", "method": {"name": "r²SCAN, from cells of slightly less and more volume with the shape and atoms relaxed, at 0 K", "program": "dft", "known_error": "In our tests of r²SCAN on three strongly magnetic metals, the net moment's fall with pressure was within 12% of the measured one in two of them, but three times too small in YFe₂, and in 29 crystals whose d ln m/d ln V was 1 or more, another meta-GGA found no magnetic order in half, and typically differed by a factor of two in the rest."}, "notes": ["The remaining notes are on the crystal's structure and ground state.", "r²SCAN can give a metal moments that are too large, or that the real one lacks, and can choose the wrong order."], "values": {"log_moment_slope_with_log_volume": 0.47, "hydrostatic_bulk_modulus_GPa": 64.7}, "structure": {"origin_choice": 2, "cell": {"a": 4.38, "c": 7.994}, "sites": [["La", "2c", 0.25, 0.25, 0.3581], ["Sc", "2a", 0.75, 0.25, 0], ["Si", "2c", 0.25, 0.25, 0.7722]], "relaxed_in": "r²SCAN", "starting_structure": "a calculated one from the Alexandria database"}, "ground_state": {"method": "r²SCAN", "program": "dft", "energy_above_hull_meV_per_atom": 0, "magnetic_order": "ferromagnetic"}, "notes_on_the_results": {"notes": ["With 2% less and more volume (steps of 0.02 in ln V), and the shape and atoms relaxed, in the same magnetic order, the pressure changes by +1.34 and −1.25 GPa, which is a bulk modulus of 64.7 GPa. Each 1% of volume changes a by 0.34% and c by 0.32%.", "The integral of the spin density's size, which is 0.59 μB per atom, changes by −0.95% when squeezed and by +0.95% when stretched, so d ln m/d ln V is 0.47. The net moment changes by −0.011 and +0.011 μB per formula unit."]}, "run_times": {"this_property": ["r²SCAN relaxation in a fixed cell, 5 runs (6 atoms, 576 k-points, spin-polarised): from 10 s (1 step) to 24 s (4 steps) on 16 vCPUs (Intel Xeon), summing to 82 s."]}}